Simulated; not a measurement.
{"formula": "Na2HI", "space_group": "P4/nmm", "property": "spin–orbit splittings at the band edges", "method": {"name": "r²SCAN with spin–orbit coupling", "program": "dft", "known_error": "In our tests on 11 semiconductors with no atom heavier than tellurium, r²SCAN's split-off energies were typically 5% under the measured ones (in Carrier and Wei, arXiv:cond-mat/0403409), while its gaps are usually too narrow, and its spin splittings have had only one test against measurement (Sakano et al., arXiv:1205.3005)."}, "notes": ["The bands, and so the gap, were made self-consistent with spin–orbit coupling, with no atom moved.", "The crystal has an inversion, which with time reversal keeps every level twofold, so no band's spins are split.", "Coordinates of k are in the reciprocal axes of the conventional cell.", "The remaining notes are on the crystal's structure and ground state.", "The gap in r²SCAN is typically 20 to 30% too narrow, by our tests."], "structure": {"origin_choice": 2, "cell": {"a": 4.532, "c": 9.167}, "sites": [["Na", "2a", 0.75, 0.25, 0], ["Na", "2c", 0.25, 0.25, 0.3257], ["H", "2c", 0.25, 0.25, 0.0761], ["I", "2c", 0.25, 0.25, 0.6783]], "relaxed_in": "r²SCAN", "starting_structure": "a calculated one from the Alexandria database"}, "values": {"r²SCAN_gap_without_the_coupling_eV": 4.53, "r²SCAN_gap_with_the_coupling_eV": 4.47, "valence_top_at": "near k = (0.12, 0.12, 0.5)", "conduction_bottom_at": "M", "valence_spin_splitting_meV": 0, "valence_spin_splitting_coefficient_α_eV_Å": 0, "conduction_spin_splitting_meV": 0, "conduction_spin_splitting_coefficient_α_eV_Å": 0}, "ground_state": {"method": "r²SCAN", "program": "dft", "energy_above_hull_meV_per_atom": 17, "magnetic_order": "none"}, "notes_on_the_results": {"notes": ["Without the coupling, neither edge is a threefold level that lies clear of the other bands, so no split-off energy is given."]}, "run_times": {"this_property": ["r²SCAN+SOC single point with band energies (8 atoms, 75 k-points, with a search for the band edges over many further k-points): 4 s on 16 vCPUs (AMD EPYC)."]}}